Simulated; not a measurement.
{"step": "Mo((CH3)3CN)* → Mo(CH3C(CH2)(CH3)N)* + H*", "face": "Mo₃Si(110)", "about": "Part of a network of reactions for the thermal atomic layer deposition of Mo3Si on itself. The slab was cut from the crystal at rev-vdW-DF2's lattice (a = 4.891 Å), and is 6.7 Å thick, with its lowest 44% of atoms held and Si outermost. In rev-vdW-DF2 it had the lowest surface energy of 15 endings of 5 low-index faces that aren't polar, each in its smallest cell, at chemical potentials midway between those of the film's equilibria with its two neighbouring solids. In rev-vdW-DF2's tests of this slab with Cl, CO and an adatom, a finer k-mesh than the energies' moved an energy of adsorption by up to 0.008 eV (0.5%), a wider cell (where the site was the same) by 0.005 eV (0.3%), and more held layers by 0.05 eV (3.1%), where the percentages are of those energies' mean size.", "method": "Plane-wave PAW DFT in our DFT code. rev-vdW-DF2 made the structures and vibrations, from starts that learned potentials proposed, and r²SCAN+rVV10, optB88-vdW and RPBE are single points on those structures. optB88-vdW is close kin to rev-vdW-DF2, so their agreement shows little, and RPBE has no dispersion, so it binds large fragments too weakly. A star marks what is adsorbed. Each fragment is alone in its cell on a clean face, where a film that grows is crowded and rough. Energies are electronic, with no zero-point energy unless they say so. The slab is Mo48Si24, with its lowest 32 atoms held, in a cell of 1.35 nm² by 25 Å, with a dipole correction. Its k-mesh is 2×2 shifted for structures and 3×3 shifted for energies, which are extrapolated from a Gaussian smearing of 0.2 eV. Each energy had a search for lower electronic states. rev-vdW-DF2's also tested for a magnet, and the other methods have spin only where it found one. Wavenumbers are with the slab held still, so by the reduced mass the stretch of a bond to one of its atoms is too low, by up to about half where that atom is much the lighter. Reactants and products are each at their lowest found, and apart, from runs that aren't among those timed here. Atoms count as bonded within 1.22 times the sum of their covalent radii plus 0.1 Å, and hollows of different stacking aren't told apart.", "search": "The learned potential PET-MAD began 18 scans and 40 guesses with the bonds half made, and refined the lowest, which it also tried at 24 other places. Another learned potential climbed from 32 copies of the lowest tops. DFT tried 3 of the lowest paths, and a lower one may exist. Moves between sites and conformers are taken to be faster than the step. One calculator jumped between all these structures, which is the likely cause of any warning on its trajectory's energy.", "known_errors": ["Against 15 barriers of small molecules on Ru, Rh, Ir and NiAl, derived from measurements (three are those of functionals that match molecular beams, one of them RPBE), the mean absolute error was 0.41 eV (46% of the mean size) in rev-vdW-DF2, 0.50 (55%) in r²SCAN+rVV10, 0.35 (39%) in optB88-vdW and 0.16 (18%) in RPBE. On average rev-vdW-DF2 put the 7 from the gas 0.56 eV (77%) too low, the 5 splittings on the surface 0.29 eV (31%) too low and the 3 recombinations 0.28 eV (22%) too high. In rev-vdW-DF2, 29 differences between them of over 0.2 eV (0.87 on average) were 58% off, and 86% had the right sign. So rev-vdW-DF2 missed our pass mark (0.2 eV and 25%, with differences under 50% off and 85% right in sign). RPBE met it. Trends between faces are barely tested. No measured case had a halogen, a precursor or a large ligand, or was on Mo or a silicide.", "In all 26 whole reactions that were checked against tabulated enthalpies (of metal halides, carbonyls and RuO₄), all four methods put the way from the gaseous precursor to the film too far uphill, by a mean 1.6 to 1.9 eV a molecule (47% to 57% of the mean size). Their spread doesn't show this error, and how it's shared among the steps is unknown.", "A random 162 steps were searched again on PET-MAD alone, about three times as hard and from another seed. In rev-vdW-DF2 its top was over 0.1 eV lower (about 14% of a typical barrier) in 24, and that much higher in 11. Only 10 of the lower ones were converged saddles that lead to the products, and those were at most 0.5 eV lower.", "As a test of the program alone, VASP made r²SCAN+rVV10 single points on the same structures for 1099 steps of smaller fragments without spin. Its barriers differed from our DFT code's by a mean 0.004 eV (0.6% of their mean size), and by at most 0.03."], "outcome": "The top is a saddle that was converged on DFT's forces, with a negative curvature along its mode. DFT relaxations from its two sides gave the structures before and after it. Those could stop at 0.05 eV/Å, so either may be a shelf and no true minimum.", "top_above_the_reactants_eV": {"rev-vdW-DF2": 0.83, "r²SCAN+rVV10": 0.92, "optB88-vdW": 0.88, "RPBE": 0.85, "range": "0.09 eV, 10% of their mean size (0.09 eV without RPBE)"}, "reaction_energy_eV": {"rev-vdW-DF2": 0.54, "r²SCAN+rVV10": 0.55, "optB88-vdW": 0.66, "RPBE": 0.84, "range": "0.30 eV, 46% of their mean size (0.12 eV without RPBE)", "signs": "agree"}, "rates": {"about": "By transition-state theory, at kT/h over the highest in free energy of the top and the two sides, with no tunnelling, diffusion or count of equivalent paths. Where two fragments meet, a constant is per site, and is to be multiplied by both coverages. The adsorbate's atoms vibrate harmonically on a rigid slab, with imaginary modes and those under 50 cm⁻¹ raised to that, which understates the entropy of what is loosely bound.", "°C": [200, 300, 400], "forward": {"rev-vdW-DF2_zero_point_change_to_the_top_eV": -0.16, "rev-vdW-DF2_prefactor_over_the_top_at_300_°C_per_s": "3.6e+12", "log10_rate_constant_per_s": {"rev-vdW-DF2": [5.3, 6.6, 7.6], "r²SCAN+rVV10": [4.4, 5.9, 6.9], "optB88-vdW": [4.8, 6.2, 7.2], "RPBE": [4.2, 5.6, 6.6], "range": [1.1, 1.0, 1.0], "range_without_RPBE": [0.9, 0.7, 0.7]}}, "backward": {"rev-vdW-DF2_zero_point_change_to_the_top_eV": -0.03, "rev-vdW-DF2_prefactor_over_the_top_at_300_°C_per_s": "5.5e+13", "log10_rate_constant_per_s": {"rev-vdW-DF2": [10.9, 11.4, 11.9], "r²SCAN+rVV10": [10.0, 10.8, 11.3], "optB88-vdW": [11.6, 12.0, 12.3], "RPBE": [13.0, 13.1, 13.1], "range": [3.0, 2.3, 1.8], "range_without_RPBE": [1.6, 1.2, 1.0]}}}, "in_rev-vdW-DF2": {"apart": {"Mo((CH3)3CN)*": "Mo to 3 Mo and 2 Si; N to 1 Mo and 1 Si", "Mo(CH3C(CH2)(CH3)N)*": "Mo to 3 Mo and 2 Si; C to 1 Mo and 1 Si; H to 1 Mo; N to 1 Mo and 1 Si", "H*": "H to 3 Mo"}, "along_the_path": {"before": {"eV_against_the_top_on_the_structures_mesh": -0.83, "parting_C11–H12_Å": 1.12, "bonded": "Mo to 3 Mo and 2 Si; N to 1 Mo and 1 Si"}, "top": {"eV_against_the_top_on_the_structures_mesh": 0.0, "parting_C11–H12_Å": 1.67, "bonded": "Mo to 3 Mo and 2 Si; N to 1 Mo and 1 Si"}, "after": {"eV_against_the_top_on_the_structures_mesh": -0.3, "parting_C11–H12_Å": 2.49, "bonded": "Mo to 3 Mo and 2 Si; H to 1 Si; N to 1 Mo and 1 Si"}}, "at_the_top": {"bonds_to_the_slab_Å": {"Mo1–Si(s)": [2.5, 2.54], "Mo1–Mo(s)": [2.57, 2.76, 3.09], "N15–Si(s)": [1.79], "N15–Mo(s)": [2.28]}, "own_bonds_Å": {"C2–C6": 1.53, "C6–C7": 1.52, "Mo1–C11": 2.22, "C6–C11": 1.56, "Mo1–H12": 1.76, "Mo1–N15": 2.05, "C6–N15": 1.49}, "bader_charge_e": -0.71, "bader_charges_e": {"Mo1": 0.73, "C2": 0.02, "C6": 0.35, "C7": 0.02, "C11": -0.24, "N15": -1.49}, "work_function_eV": {"clean": 4.7, "with_it": 4.13}, "d_band_centre_of_the_bonded_atoms_when_clean_eV": -0.36, "largest_move_of_a_slab_atom_Å": 0.13, "wavenumbers_cm-1": "887i 66 77 104 136 173 186 205 271 281 309 333 380 416 467 486 551 677 713 790 888 907 951 955 1002 1057 1132 1169 1209 1340 1356 1375 1421 1422 1439 1446 1778 2861 2923 2927 2996 3002 3003 3015 3030", "structure_Å": "Mo1 0.00 0.00 0.99; C2 2.80 -0.71 3.48; H3 2.74 -0.56 4.56; H4 2.35 -1.69 3.23; H5 3.86 -0.74 3.19; C6 2.08 0.42 2.74; C7 2.74 1.76 3.05; H8 2.73 1.93 4.14; H9 2.20 2.59 2.56; H10 3.78 1.77 2.70; C11 0.56 0.45 3.09; H12 -0.57 1.21 2.12; H13 0.30 1.18 3.86; H14 0.18 -0.55 3.40; N15 2.03 0.11 1.29; Mo(s) 1.07 -1.35 -1.58; Mo(s) -0.93 0.09 -1.60; Mo(s) 1.54 1.37 -0.55; Si(s) -0.90 2.21 0.11; Si(s) -0.95 -2.13 0.09; Si(s) 3.15 -0.63 0.11"}}, "run_times": ["a search for a fragment's poses with the learned potential PET-MAD (87 atoms): 633 s on 16 vCPUs (AMD EPYC).", "a search for a step's saddles with the learned potential PET-MAD (87 atoms): 1,368 s on 16 vCPUs (Intel Xeon).", "rev-vdW-DF2 search for a saddle and its ends in our DFT code, with the learned potential PET-MAD choosing the steps, 2 runs (87 atoms): 1,239 to 1,457 s each on 16 vCPUs (Intel Xeon).", "rev-vdW-DF2 relaxation of a slab in our DFT code (72 atoms): 31 s on 16 vCPUs (AMD EPYC).", "rev-vdW-DF2 single point on a slab in our DFT code, with a search for lower electronic states, 3 runs (72 to 87 atoms): 15 to 1,143 s each on 16 vCPUs (AMD EPYC, Intel Xeon).", "r²SCAN+rVV10 single point on a slab in our DFT code, with a search for lower electronic states, 2 runs (72 to 87 atoms): 108 to 469 s each on 16 vCPUs (AMD EPYC, Intel Xeon).", "optB88-vdW single point on a slab in our DFT code, with a search for lower electronic states, 2 runs (72 to 87 atoms): 43 to 79 s each on 16 vCPUs (AMD EPYC).", "RPBE single point on a slab in our DFT code, with a search for lower electronic states, 2 runs (72 to 87 atoms): 35 to 66 s each on 16 vCPUs (AMD EPYC).", "searches for saddles and their ends with a learned potential, and not DFT (87 atoms): 22 s on one shared H100.", "rev-vdW-DF2 force constants of an adsorbate by finite differences in our DFT code, 3 runs (87 atoms): 563 to 1,743 s each on 16 vCPUs (AMD EPYC, Intel Xeon)."]}